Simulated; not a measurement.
{"formula": "MgAu5Zn", "space_group": "P4/mmm", "property": "optical response and colour of a metal", "method": {"name": "r²SCAN", "program": "dft", "known_error": "In our tests on 21 metals, its reflectance near 633 nm missed the measured one by 4 percentage points in the median, but by 19 to 28 in copper, TiN and AuAl₂, and in an earlier test by 38 in VN."}, "notes": ["The spectrum is that of independent particles, without local fields or spin–orbit coupling. The free electrons' damping isn't calculated, but taken as 0.1 eV. The transitions between bands are smeared by 0.1 eV, and their lifetimes, which would smooth peaks and dips, are left out.", "A reflectance is a flat surface's at normal incidence, and the colour is that of its mirror reflection in daylight. They and ε are means over polarisations. The film is free-standing and has that mean ε, and the sunlight is AM1.5G. The sphere is far smaller than the wavelength, and a value for a range is a mean over photon energy.", "r²SCAN puts the filled d bands of Au too high, so any transitions from them begin too low, in a true metal by some tenths of an eV.", "The lowest plasmon is taken as the first energy at which ε₁ rises through zero with an ε₂ under 2, or under 5 if that zero is sharp."], "values": {"unscreened_plasma_energy_of_free_electrons_eV": 7.67, "least_unscreened_plasma_energy_over_polarisations_eV": 7.16, "polarisation_of_plasmon_and_onset": "none, as they are those of the mean ε", "lowest_plasmon_eV": null, "interband_onset_eV": null, "reflectance_percent": {"450 nm": 54, "550 nm": 81, "633 nm": 84, "650 nm": 85}, "permittivity_at_633_nm": {"ε1": -18, "ε2": 7.7}, "interband_ε2": {"0.5 eV": 72, "0.75 eV": 38, "1 eV": 28, "1.25 eV": 19, "1.5 eV": 12, "2 eV": 6.6, "3 eV": 6.8, "5 eV": 4.5}, "plasmonic_quality_−ε1/ε2_at_633_nm": 2.3, "colour_CIELAB": {"L*": 91, "a*": -3, "b*": 18, "C*": 18}, "sunlight_absorbed_by_an_opaque_piece_percent": 19, "daylight_through_a_10_nm_film_percent": 41, "width_of_hyperbolic_range_eV": 0.0, "absorption_of_a_small_sphere_in_water_um2_per_um3": {"400 to 700 nm": 26, "700 to 1350 nm": 1.7}, "mean_interband_ε2_from_800_to_2500_nm": 30}, "structure": {"cell": {"a": 4.097, "c": 7.422}, "sites": [["Mg", "1a", 0, 0, 0], ["Au", "1c", 0.5, 0.5, 0], ["Au", "4i", 0, 0.5, 0.2786], ["Zn", "1b", 0, 0, 0.5]], "relaxed_in": "r²SCAN", "starting_structure": "a calculated one from the Alexandria database"}, "ground_state": {"method": "r²SCAN", "program": "dft", "energy_above_hull_meV_per_atom": 58, "magnetic_order": "none"}, "notes_on_the_results": {"notes": ["The free electrons' plasma energy is 7.67 eV (7.9 across c and 7.2 along c). The mean ε₁ first rises through zero at 7.54 eV, but with an ε₂ of 2.9 that is too damped to count as a plasmon. With such a loss a zero counts only if its width is under a fifth of its energy, and this one's width is more than that energy. The mean ε has no plasmon up to 23 eV.", "Up to 8 eV, the mean ε₂ of the transitions between bands has a local peak of 7.3 at 2.9 eV. It is already over 1 at 0.3 eV, the lowest energy that is looked at, so no onset is given.", "At 633 nm, depending on the polarisation, it reflects 85% across c and 83% along c, a contrast of 2 points.", "The absorption of a small sphere of it in water has no strong, clear peak between 0.5 and 5 eV, but rises to 90 μm² per μm³ by 5 eV. The sphere's plasmon needs ε₁ near −3.5 and a small ε₂.", "From 5.97 eV to 6.32 eV, ε₁ is negative for one polarisation and positive for another, and that is the widest of several such stretches. But to count as hyperbolic it has to be larger in size than ε₂ in both, and no such range is 0.05 eV wide. Within that stretch it comes nearest at 6.09 eV, where ε is −0.62 + 3.6i across c and 0.19 + 3.9i along c."]}, "run_times": {"this_property": ["r²SCAN single point with independent-particle optics (7 atoms, 486 k-points, 100 bands, k·p interpolation between the k-points): 2.5 min on 4 vCPUs (Intel Xeon)."]}}